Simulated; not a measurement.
{"formula": "Cs2PdF4", "space_group": "P4/mmm", "property": "refractive index and optical absorption", "method": {"name": "r²SCAN by independent particles, moved to HSE06's gap, without excitons, local fields, phonons or spin–orbit coupling", "program": "dft", "known_error": "In our tests on 54 crystals with direct gaps over 1.2 eV, it missed the refractive index measured below the gap by 3% on average, while Abbe numbers were about a quarter too high, and absorption near the edge was often only half the measured."}, "notes": ["If this gap lies between the filled and the empty d levels of Pd, excitations within that shell can absorb light far below it.", "The onsets share the error of HSE06's gap. We have no test on such crystals, and in our tests on nine compounds of Pd, Pt or Ir without moments, none an oxide, fluoride or chloride, HSE06 missed the measured gap by 0.3 eV on average, either way.", "The remaining notes are on the crystal's structure and ground state.", "In our tests on compounds of Rh, Ir, Pd, Pt or Au with oxygen or a halogen, the gap in r²SCAN was typically 30 to 50% narrower than HSE06's, which may itself be too wide."], "caution": "Some of these results are doubtful; see the notes after them.", "structure": {"cell": {"a": 6.572, "c": 3.982}, "sites": [["Cs", "2e", 0, 0.5, 0.5], ["Pd", "1a", 0, 0, 0], ["F", "4j", 0.2122, 0.2122, 0]], "relaxed_in": "r²SCAN", "starting_structure": "a calculated one from the Open Quantum Materials Database"}, "values": {"refractive_index_at_long_wavelengths": 1.53, "electronic_permittivity": 2.33, "refractive_index_at_589_nm": 1.54, "refractive_index_at_589_nm_by_polarisation": {"across c": 1.55, "along c": 1.52}, "birefringence_at_long_wavelengths": 0.028, "birefringence_at_589_nm": 0.029, "abbe_number": 52, "onset_of_direct_absorption_at_1_per_μm_eV": 6.61, "onset_above_band_gap_eV": 2.53, "onset_of_direct_absorption_at_10_per_μm_eV": 6.85, "direct_absorption_at_589_nm_per_μm": 0, "efficiency_of_an_ideal_solar_cell_0.5_μm_thick_by_direct_absorption_percent": 0.0}, "ground_state": {"method": "r²SCAN", "program": "dft", "energy_above_hull_meV_per_atom": 0, "magnetic_order": "none"}, "notes_on_the_results": {"notes": ["Every transition is moved up by 1.77 eV, which makes the least direct gap 4.08 eV, as in HSE06. That is also its band gap.", "The transition across r²SCAN's least direct gap, at A, is forbidden or nearly so: its Kane energy 2|p|²/m is under 0.01 eV. No transition at that point up to 3.0 eV higher has a mean Kane energy of 1 eV.", "Direct absorption that is under 1 per μm, but can still matter in a thick piece, begins at the least direct gap of 4.08 eV.", "Some polarisation reaches 1 per μm at 6.60 eV, and at 6.82 eV all of them do, a spread of 0.22 eV. By axis, it is first reached at 6.82 eV across c and 6.60 eV along c.", "Up to 11 eV, the mean ε₂, smoothed by 0.1 eV, has peaks of 2.3 at 7.2 eV and 7.2 at 8.0 eV.", "Spin–orbit coupling, which is left out, narrows the band gap by 0.06 eV, and may move the onsets by as much."]}, "run_times": {"this_property": ["HSE06 single point with band energies (7 atoms, 54 k-points, bands at 5 k-points): 9 s on 16 vCPUs (Intel Xeon).", "r²SCAN single point with independent-particle optics (7 atoms, 90 k-points, 45-point k-mesh for the optics, 70 bands, k·p interpolation between the k-points): 36 s on 4 vCPUs (AMD EPYC).", "r²SCAN single point with independent-particle optics (7 atoms, 90 k-points, 1 k-point for the optics, 18 empty bands): 5 s on 4 vCPUs (AMD EPYC).", "Together these used 5.1 vCPU-minutes."]}}